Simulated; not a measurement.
{"formula": "Li2FeF4", "space_group": "P2_1/c", "property": "band gap", "method": {"name": "HSE06, without phonons or spin–orbit coupling", "program": "dft", "known_error": "In our tests on 44 magnetic insulators of 3d metals, HSE06 missed the measured gap, mostly an edge of absorption, by 0.7 eV on average, and was usually too wide."}, "notes": ["Excitations within a partly filled d shell can absorb light far below this gap.", "Coordinates of k are in the reciprocal axes of the conventional cell.", "The remaining notes are on the crystal's structure and ground state.", "r²SCAN+U can choose the wrong magnetic order, or give one to a crystal that really has none."], "structure": {"cell": {"a": 5.829, "b": 5.205, "c": 5.296, "beta": 113.56}, "sites": [["Li", "4e", 0.3489, 0.0377, 0.6258], ["Fe", "2a", 0, 0, 0], ["F", "4e", 0.1304, 0.6558, 0.2362], ["F", "4e", 0.3489, 0.139, 0.2744]], "relaxed_in": "r²SCAN+U (U = 2.5 eV on Fe)", "starting_structure": "a calculated one from the Materials Project"}, "values": {"band_gap_eV": 4.32, "gap_type": "indirect, but nearly direct", "valence_top_at": "zone-boundary point k = (0.5, 0, 0)", "conduction_bottom_at": "Γ", "least_direct_gap_eV": 4.35, "least_direct_gap_at": "Γ", "sizes_of_the_largest_moments_within_atomic_spheres_μB": {"Fe": 3.46}}, "ground_state": {"method": "r²SCAN+U", "program": "dft", "energy_above_hull_meV_per_atom": 32, "band_gap_eV": 3.58, "magnetic_order": "antiferromagnetic"}, "notes_on_the_results": {"notes": ["The remaining notes are on the crystal's structure and ground state.", "The crystal's relaxation began in space group P2_1 with 14 atoms in the primitive cell, and ended within 0.03 Å of the higher symmetry of space group P2_1/c."]}, "run_times": {"this_property": ["HSE06 single point with band energies (14 atoms, 36 k-points, bands at 7 k-points, spin-polarised): 54 s on 16 vCPUs (Intel Xeon)."]}}